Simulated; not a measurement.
{"formula": "TeS", "space_group": "P2_12_12_1", "property": "piezoelectric response", "method": {"name": "r²SCAN+rVV10, from the Berry phases and stresses of strained cells, the Born charges and the vibrations at Γ, at 0 K, with the response to a field in r²SCAN", "program": "dft", "known_error": "In our tests of r²SCAN on three crystals like wurtzite, d₃₃ was 2 to 20% from the measured one, and a soft crystal's coefficients, or those whose electrons' and atoms' parts largely cancel, can be much further off."}, "notes": ["The coefficients are the independent ones of one domain, in Voigt's notation, with x along a and y in the plane of a and b. e is for a held strain, and d for a free crystal. Both change sign in the inverted crystal.", "The values leave out spin–orbit coupling.", "The remaining notes are on the crystal's structure and ground state.", "Without spin–orbit coupling, a narrow gap in r²SCAN+rVV10 of a compound of Sb, Te, Hg or Tl can be too wide as well as too narrow."], "caution": "Some of these results are doubtful; see the notes after them.", "structure": {"cell": {"a": 6.625, "b": 7.472, "c": 10.434}, "sites": [["Te", "4a", 0.2208, 0.0375, 0.3925], ["Te", "4a", 0.2554, 0.3637, 0.6928], ["S", "4a", 0.0764, 0.5583, 0.552], ["S", "4a", 0.1279, 0.0796, 0.6133]], "relaxed_in": "r²SCAN+rVV10", "starting_structure": "a calculated one from the Alexandria database"}, "values": {"largest_longitudinal_e_C_per_m2": 0.01, "largest_longitudinal_d_pC_per_N": null, "largest_shear_d_pC_per_N": null, "size_of_hydrostatic_d_pC_per_N": 0.0, "largest_longitudinal_g_mV_m_per_N": null, "largest_thickness_coupling_k2_percent": 0.0, "largest_shear_thickness_coupling_k2_percent": 1.7, "largest_clamped_film_e31f_C_per_m2": 0.12, "largest_harvesting_figure_GPa": 0.11, "e_C_per_m2": {"e14": 0.12, "e25": -0.07, "e36": -0.09}, "d_pC_per_N": null, "elastic_constants_GPa": {"C11": 25.8, "C12": 2.2, "C13": 7.7, "C22": 11.0, "C23": 11.0, "C33": 20.2, "C44": 7.6, "C55": 7.3, "C66": 3.2}}, "ground_state": {"method": "r²SCAN+rVV10", "program": "dft", "energy_above_hull_meV_per_atom": 95, "magnetic_order": "none"}, "notes_on_the_results": {"notes": ["Strain coefficients, for a free crystal, as calculated but too unsure to count: d₁₄ = 16.3, d₂₅ = −9.4 and d₃₆ = −28.2 pC/N.", "The longitudinal e is largest in size along (x, y, z) = (0.58, 0.58, 0.58), at −0.01 C/m². Of that, −0.10 comes from the electrons with the atoms held, and +0.09 from the atoms' shifts, to which the vibration at 111 cm⁻¹ (77% Te and 23% S, by kinetic energy) gives +0.06.", "A plate's most nearly longitudinal thickness vibration has a coupling k² of under 0.1%, however the plate is cut. A shear thickness vibration's k² is up to 1.7%, with the normal along (x, y, z) = (0.00, 0.79, 0.61). Its motion is along (x, y, z) = (1.00, 0.00, 0.00), with an e of 0.08 C/m² in size and a stiffness at zero field of 4.7 GPa. The static permittivity along that normal is 8.2.", "In a film that its substrate holds in the plane, the transverse coefficient e₃₁,f, which is the charge on its faces for a stretch in the plane, is up to 0.12 C/m² in size, with the film's normal along a. With that normal, e₃₁,f is −0.12 C/m² for a stretch along (x, y, z) = (0.00, 0.71, −0.71), against +0.12 for one across that. Of the −0.12, +0.03 comes from the electrons with the atoms held, and −0.15 from the atoms' shifts, to which the vibration at 111 cm⁻¹ (77% Te and 23% S, by kinetic energy) gives −0.15. The harvesting figure e₃₁,f²/ε is up to 0.11 GPa, with the normal along (x, y, z) = (0.47, 0.77, 0.43), where e₃₁,f is 0.10 C/m² in size and the film's relative permittivity is 11.1.", "The strain coefficients d are too unsure to count one by one, since together they would change by more than a quarter with C₁₁, C₂₂, … C₆₆ each 1 GPa stiffer and the vibrations stiffer by their likely error. Most of that change comes from the elastic constants. So stiffened, the largest longitudinal d would be 2.4 pC/N, a plate's largest voltage coefficient g would be 22.3 mV m/N and the largest shear coefficient would be 18.4 pC/N. The crystal isn't polar, so an equal pressure on all sides gives no polarisation.", "Those oversensitive figures came out as follows: the largest longitudinal d 4.1 pC/N, a plate's largest g 37.7 mV m/N and the largest shear coefficient 28.2 pC/N.", "The electrons' and the atoms' parts largely cancel, so e and the figures that follow from it are rough.", "The remaining notes are on the crystal's structure and ground state.", "Another structure of this formula, one built by analogy with a form of TeSe, in space group P1, lies 56 meV per atom below the crystal."]}, "run_times": {"this_property": ["r²SCAN+rVV10 finite-difference Γ-point phonons with their ground state (16 atoms, 48 k-points): 6.4 min on 16 vCPUs (Intel Xeon).", "r²SCAN DFPT permittivity and Born charges with their ground state (16 atoms, 48 k-points, further k-points of its own for the field's response): 51 s on 16 vCPUs (AMD EPYC).", "r²SCAN+rVV10 single point with Berry-phase polarisation, 7 runs (16 atoms, 100 k-points): 27 to 40 s each on 16 vCPUs (Intel Xeon), summing to 3.8 min.", "Together these used 2.9 vCPU-hours."]}}